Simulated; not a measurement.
{"formula": "TiPdAs", "space_group": "Pnma", "property": "orbital make-up of the electronic states", "method": {"name": "r²SCAN, with Löwdin's projections of the states", "program": "our DFT code", "known_error": "In our tests on 61 crystals, our DFT code and VASP agreed within 0.05 eV on a centre and 1 point on a share nine times in ten, but another choice of orbitals often changes a share by 10 to 60% of itself, and typically moves a centre by 0.1 eV, or by 0.3 for an early metal's d and 0.7 for a metal's p."}, "notes": ["Our DFT code projects the states on free atoms' orbitals, made orthogonal by Löwdin's method, and our own script averages over energy, so counts and shares are approximate.", "A shell's centre is the mean energy of the middle 80% of its filled states, over all its element's atoms, and its marks are the means around their 10% and 90% points. Its count includes its share of the bonds, so a formally empty shell has one too.", "Energies are from the Fermi level, and states are counted down to −12 eV, or −17 for Ti 3d, As 4s and As 4p. A shell may have gaps between its marks, so its centre is a mean and needn't be a level. Weight in a distant band can pull a mark far out, and the centre too.", "Densities of states are of both spins, and are converged to about 5%, except beside narrow peaks and in dips. Those at the Fermi level are averaged over about 0.1 eV, so beside a steep edge they take in its tail.", "The rest of the states lies in shells that aren't named, such as most elements' outer s, or in no orbital, as between the atoms. Most metals' empty p shells aren't projected on, so their neighbours' counts and shares take in part of that weight.", "The remaining notes are on the crystal's structure and ground state.", "r²SCAN can give a metal moments that are too large, or that the real one lacks, and can choose the wrong order."], "caution": "The crystal's structure or ground state is in some doubt; see the notes after the results.", "values": {"filled_shells": {"Ti 3d": {"electrons_per_atom": 2.9, "centre_eV": -2.18, "lower_mark_eV": -6.0, "upper_mark_eV": -0.3}, "Pd 4d": {"electrons_per_atom": 9.2, "centre_eV": -4.13, "lower_mark_eV": -6.1, "upper_mark_eV": -2.1}, "As 4s": {"electrons_per_atom": 1.5, "centre_eV": -12.74, "lower_mark_eV": -13.3, "upper_mark_eV": -8.4}, "As 4p": {"electrons_per_atom": 3.8, "centre_eV": -4.81, "lower_mark_eV": -6.9, "upper_mark_eV": -1.7}}, "states_at_the_fermi_level_per_eV_per_atom": 0.31, "mean_states_per_eV_per_atom_in_ranges_from_the_fermi_level": {"−1.5 to 0 eV": 0.46, "−0.3 to 0 eV": 0.41, "0 to 0.3 eV": 0.64, "0 to 1.5 eV": 0.99}, "shares_at_the_fermi_level_percent": {"Ti 3d": 79, "Pd 4d": 10, "As 4p": 5, "As 4s": 1, "the rest": 6}, "states_at_the_fermi_level_per_eV_per_atom_of_its_element": {"Ti 3d": 0.73, "Pd 4d": 0.09, "As 4s": 0.01, "As 4p": 0.047}}, "structure": {"cell": {"a": 6.36, "b": 3.9, "c": 7.599}, "sites": [["Ti", "4c", 0.0374, 0.25, 0.1782], ["Pd", "4c", 0.1415, 0.25, 0.5629], ["As", "4c", 0.2378, 0.25, 0.8766]], "relaxed_in": "r²SCAN", "starting_structure": "a calculated one from the Alexandria database"}, "ground_state": {"method": "r²SCAN", "program": "our DFT code", "energy_above_hull_meV_per_atom": 36, "magnetic_order": "ferromagnetic"}, "notes_on_the_results": {"notes": ["Within 1.5 eV of the Fermi level the density of states, per eV and atom and averaged over about 0.1 eV, is highest (1.24) at +1.00 eV. Within 1.5 eV of the Fermi level it is lowest (0.22) at −0.95 eV.", "The remaining notes are on the crystal's structure and ground state.", "Learned potentials relaxed some other structures of this formula and put them higher, and DFT didn't calculate them, so one may still be lower."]}, "run_times": {"this_property": ["Our DFT code, r²SCAN single point with density of states (12 atoms, 270 k-points, 1,683-point k-mesh for the density of states, spin-polarised): 66 s on 16 vCPUs (AMD EPYC)."]}}